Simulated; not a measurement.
{"formula": "Sc2CoNi3", "space_group": "R-3m", "property": "Bader charges", "method": {"name": "r²SCAN, with Bader's analysis of the density", "program": "our DFT code", "known_error": "In our tests on over 100 crystals, our DFT code's and VASP's mean charges of an element differed by 0.01 e in the median, and by about 0.3 e at most, in perchlorates, where our DFT code's match a calculation with all the electrons."}, "notes": ["A Bader charge is not an oxidation state: in a salt it's usually smaller, and in an alloy it also counts how the atoms share the space.", "Our own script averages the atoms' charges, and gives any maximum of the density on a bond between two like atoms of a non-metal or metalloid to those atoms.", "Electrons between the atoms, as in an electride, count as an atom's unless the density has a maximum there.", "The remaining notes are on the crystal's structure and ground state.", "r²SCAN puts the magnetic metals Cr, Fe and Co too low in energy beside many of their compounds, so one that has been made can seem unstable, most of all where that element is among its competing phases.", "r²SCAN can give a metal moments that are too large, or that the real one lacks, and can choose the wrong order."], "structure": {"cell": {"a": 4.867, "c": 11.837}, "sites": [["Sc", "6c", 0, 0, 0.3747], ["Co", "3a", 0, 0, 0], ["Ni", "9d", 0.5, 0, 0.5]], "relaxed_in": "r²SCAN", "starting_structure": "a calculated one from the Alexandria database"}, "values": {"mean_charges_e": {"Sc": 1.49, "Co": -0.63, "Ni": -0.78}, "mean_basin_volumes_Å3": {"Sc": 10.7, "Co": 14.8, "Ni": 14.9}}, "ground_state": {"method": "r²SCAN", "program": "our DFT code", "energy_above_hull_meV_per_atom": 44, "magnetic_order": "ferromagnetic"}, "run_times": {"this_property": ["Our DFT code, r²SCAN single point with Bader charges (6 atoms, 1,568 k-points, spin-polarised): 1.7 min on 4 vCPUs (AMD EPYC)."]}}